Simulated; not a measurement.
{"formula": "HgBeTe2", "space_group": "I-42d", "property": "electric field gradients and quadrupole couplings", "method": {"name": "r²SCAN+rVV10", "program": "dft", "known_error": "These runs use's own PAW data, which differ from the ground state's."}, "notes": ["The gradients are for atoms at rest. Vzz is the tensor's principal value of largest size. A coupling is the size of eQVzz/h, for the isotope's tabulated quadrupole moment Q (Stone, IAEA, INDC(NDS)-0833, 2021).", "Spin–orbit coupling is left out, which can move the gradients at and beside Hg and Te. In our tests it moved some heavy elements' by next to nothing, and Bi's in Bi₂Se₃ by over half.", "We haven't compared a gradient at Hg with measurement, so the known error doesn't cover it.", "The remaining notes are on the crystal's structure and ground state.", "The gap in r²SCAN+rVV10 is typically 20 to 30% too narrow, by our tests.", "With spin–orbit coupling a gap in r²SCAN+rVV10 is usually too narrow, so it needn't be nearer the real one than the gap without."], "structure": {"cell": {"a": 6.126, "c": 11.809}, "sites": [["Hg", "4a", 0, 0, 0], ["Be", "4b", 0, 0, 0.5], ["Te", "8d", 0.302, 0.25, 0.125]], "relaxed_in": "r²SCAN+rVV10", "starting_structure": "a calculated one from the Alexandria database"}, "values": {"sites": {"Hg": {"Vzz_1e21_V_per_m2": 7.52, "asymmetry": 0.0, "Vzz_axis": "along c", "isotope": "201Hg", "quadrupole_coupling_size_MHz": 70.4, "highest_NQR_line_MHz": 35.2}, "Be": {"Vzz_1e21_V_per_m2": -0.039, "asymmetry": 0.0, "isotope": "9Be", "quadrupole_coupling_size_MHz": 0.05, "highest_NQR_line_MHz": 0.025}, "Te": {"Vzz_1e21_V_per_m2": -8.4, "asymmetry": 0.28}}}, "ground_state": {"method": "r²SCAN+rVV10", "program": "dft", "energy_above_hull_meV_per_atom": 13, "magnetic_order": "none"}, "run_times": {"this_property": ["r²SCAN+rVV10 single point with electric field gradients (8 atoms, 200 k-points): 29 s on 4 vCPUs (Intel Xeon)."]}}